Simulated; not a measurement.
{"formula": "K2Sn(OH)6", "space_group": "R-3", "property": "Mössbauer parameters", "of": {"nucleus": "119Sn"}, "method": {"name": "r²SCAN", "program": "dft", "known_error": "In our tests its isomer shifts missed 27 measured ones by 0.12 mm/s on average, and its splittings were typically a quarter off, and too large for tin(II)."}, "notes": ["The parameters are for atoms at rest. Velocities are for the γ ray of 23.87 keV. The splitting has the sign of eQVzz, for the excited level's tabulated quadrupole moment Q of −132 mb (Stone, IAEA, INDC(NDS)-0833, 2021).", "The isomer shift is against CaSnO₃ or SnO₂, from the density at the nucleus by a straight line that is fitted to the measured shifts of 27 sites. How well it ranks similar crystals hasn't been tested.", "Spin–orbit coupling is left out, which can move the gradients at and beside Sn. In our tests it moved some heavy elements' by next to nothing, and Bi's in Bi₂Se₃ by over half.", "The remaining notes are on the crystal's structure and ground state.", "The gap in r²SCAN is typically 20 to 30% too narrow, by our tests."], "values": {"sites": {"Sn": {"isomer_shift_mm_per_s": 0.1, "quadrupole_splitting_mm_per_s": 0.18, "Vzz_1e21_V_per_m2": -2.2, "asymmetry": 0, "Vzz_axis": "along c"}}}, "structure": {"cell": {"a": 6.553, "c": 12.604}, "sites": [["K", "6c", 0, 0, 0.2884], ["Sn", "3a", 0, 0, 0], ["O", "18f", 0.04, 0.4611, 0.7598], ["H", "18f", 0.0043, 0.562, 0.8038]], "relaxed_in": "r²SCAN", "starting_structure": "a measured one from the Crystallography Open Database"}, "ground_state": {"method": "r²SCAN", "program": "dft", "energy_above_hull_meV_per_atom": 0, "magnetic_order": "none"}, "notes_on_the_results": {"notes": ["By Löwdin's projections, Sn's valence shell holds 0.82 s and 1.46 p electrons, of which the p orbital along the axis of Vzz holds 0.50 electrons, and the two across it 0.48 each on average. These counts move charge from anions to cations, so they compare only between sites with like neighbours, and to about 0.03 electron. In our tests an imbalance of under 0.2 electron followed the gradient poorly. In a few test crystals an s electron was worth about +3.6 mm/s of shift, and a p electron −0.4."]}, "run_times": {"this_property": ["r²SCAN single point with electric field gradients (15 atoms, 7×7×7 k-mesh): 8 s on 4 vCPUs (AMD EPYC).", "r²SCAN single point (15 atoms, 7×7×7 k-mesh): 12 s on 4 vCPUs (AMD EPYC).", "Together these used 80 vCPU-seconds."]}}